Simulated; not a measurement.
{"formula": "Rb2CuTaSe4", "space_group": "Fddd", "property": "doping limits", "method": {"name": "r²SCAN+rVV10 supercells of the charged native defects, at one k-point, corrected for their size, and set against HSE06's band edges", "program": "VASP 6.6.1, with our DFT code for the band edges and the permittivity, and pydefect 0.10.1 for the correction", "known_error": "Where two crystals' limits differed by 0.75 eV or more, the one with the lower value had reached the higher measured carrier density in 26 of 26 p-type pairs, mostly against three oxides, and 36 of 47 n-type ones, and in wide gaps the limits can be too hopeful by 0.7 eV or more."}, "notes": ["A limit is the Fermi level at which the first of these native defects costs nothing, and says nothing of whether a dopant dissolves or is shallow.", "The remaining notes are on the crystal's structure and ground state.", "r²SCAN+rVV10 puts Cu's and Ag's filled d levels too high, so such a compound's gap is typically 0.6 to 1.1 eV too narrow, and can close."], "values": {"host_band_gap_eV": 2.91, "p_type_limit_above_valence_band_eV": -0.49, "n_type_limit_below_conduction_band_eV": 0.69, "growth_for_these_limits": "the best for each doping", "are_only_lower_bounds": true}, "structure": {"origin_choice": 2, "cell": {"a": 5.737, "b": 13.816, "c": 24.436}, "sites": [["Rb", "16g", 0.125, 0.125, 0.4457], ["Cu", "8a", 0.125, 0.125, 0.125], ["Ta", "8b", 0.125, 0.125, 0.625], ["Se", "32h", 0.1198, 0.2747, 0.9314]], "relaxed_in": "r²SCAN+rVV10", "starting_structure": "a measured one from the Crystallography Open Database"}, "ground_state": {"method": "r²SCAN+rVV10", "program": "our DFT code", "energy_above_hull_meV_per_atom": 0, "magnetic_order": "none"}, "notes_on_the_results": {"notes": ["The limits are from vacancies of Rb, Cu, Ta and Se; interstitial Rb, Cu, Ta and Se; the antisites Se on Rb, Se on Cu, Se on Ta, Rb on Se, Cu on Se, Ta on Se, Ta on Rb, Ta on Cu and Cu on Ta. Net charges are in brackets, with any spin. With its electrons paired, each is taken at its usual charges, or, if it has none, at growing charges of both signs, up to one that is too great for it, and beyond 4 only as far as its ions' full charges lead. Unpaired electrons are tried where one of those states has a level for them. A listed state needn't be the defect's stable one anywhere in the gap, and at a high charge may include carriers that the host traps beside it. The supercell has 48 atoms, and its images lie 11.0 Å apart. There, at one mean-value k-point, away from Γ, VASP relaxed 97 defect structures with PBEsol, and then, with r²SCAN+rVV10, each defect's best at each charge that it held. A relaxation stops, often at its first step in the second functional, once it is predicted to gain under 4 meV more in the first or 8 meV in the second, and that gain is counted. One that runs out of steps may have up to 50 meV left. The size correction (after Kumagai and Oba) uses a static permittivity of 6.3 to 7.5 by axis.", "Aligned by the mean electrostatic potential, HSE06's valence-band top lies 0.42 eV below r²SCAN+rVV10's, and its conduction-band bottom 0.24 eV above r²SCAN+rVV10's, whose gap is 2.24 eV with the supercell's settings. These values leave out spin–orbit coupling, which narrows the ground state's gap by 0.04 eV. HSE06 can make a gap this wide too narrow, and both limits too hopeful. In our tests the limits were up to 0.7 eV too hopeful in main-group oxides and nitrides, and the gaps fell shortest in salts, while those of titanates and a tantalate were about right. The chemical potentials are bounded by the crystal's competing phases, calculated in our DFT code with r²SCAN+rVV10 at 0 K. Any lower form of its own formula is ignored.", "p-type limit: −0.49 eV, counted from the valence-band top into the gap, and so inside the band. Only with the Fermi level there would interstitial Cu (+) cost nothing. In a gap this wide, the error in that edge leaves it open whether p-type doping is hindered. This is in the growth that favours p-type doping most, with chemical potentials, counted from the elements at 0 K, of −2.54 eV for Rb, −0.66 eV for Cu, −2.86 eV for Ta and −0.08 eV for Se, in equilibrium with solid Rb₃TaSe₄ (structure by analogy), solid RbTaSe₃ (structure by analogy) and solid Rb₃CuTa₂Se₁₂ (structure by analogy). The limit depends on how stable solid Rb₃TaSe₄, solid RbTaSe₃ and solid Rb₃CuTa₂Se₁₂ really are, for which only a predicted structure was used.", "In that growth, with the Fermi level at the valence-band top, the formation energies, in the order in which the donors would pin it, are 0.49 eV for interstitial Cu (+), 1.92 eV for Se on Rb (2+, spin 1/2), 2.17 eV for Ta on Cu (2+, spin 1), 4.49 eV for interstitial Ta (4+, spin 1/2), 4.71 eV for Ta on Rb (4+), 5.94 eV for interstitial Ta (5+), 3.80 eV for Ta on Rb (3+, spin 1/2), 1.27 eV for Se on Cu (+), 1.36 eV for Se on Rb (+), 1.40 eV for interstitial Rb (+), 3.03 eV for the Se vacancy (2+), 4.97 eV for Rb on Se (3+), 3.38 eV for Rb on Se (2+, spin 1/2), 2.08 eV for Ta on Cu (+, spin 1/2), 2.24 eV for Se on Ta (+), 2.51 eV for the Se vacancy (+, spin 1/2), 3.35 eV for Cu on Se (+) and 3.67 eV for Rb on Se (+). Where a defect costs more at a greater charge, by these energies it never takes that charge with the Fermi level in the gap. For a lower form of interstitial Ta (5+), Ta on Se (+), Ta on Se (3+) and Ta on Se (5+) there is only a rough estimate from PBEsol, by which each would pin the Fermi level later. Interstitial Cu (+) has 3 Se at 2.36 to 2.38 Å and 1 Cu at 2.57 Å.", "n-type limit: 0.69 eV, counted from the conduction-band bottom into the gap. With the Fermi level there, the Cu vacancy (−) costs nothing. This is in the growth that favours n-type doping most, with chemical potentials, counted from the elements at 0 K, of −1.88 eV for Rb, 0.00 eV for Cu, −0.85 eV for Ta and −1.08 eV for Se, in equilibrium with elemental Cu, solid Rb₃TaSe₄ (structure by analogy) and solid RbTa₂Se₄ from our own calculations.", "In that growth, with the Fermi level at the conduction-band bottom, the formation energies, in the order in which the acceptors would pin it, are −0.69 eV for the Cu vacancy (−), −0.54 eV for the Rb vacancy (−), 0.69 eV for Se on Rb (3−), 0.71 eV for Se on Rb (2−, spin 1/2), 1.67 eV for Cu on Ta (3−, spin 1/2), 2.54 eV for Cu on Ta (4−), 1.46 eV for interstitial Se (2−), 1.59 eV for Cu on Ta (2−, spin 1), 0.87 eV for Se on Rb (−), 3.79 eV for the Ta vacancy (4−, spin 1/2), 4.81 eV for the Ta vacancy (5−), 3.67 eV for Se on Ta (3−), 1.63 eV for interstitial Se (−, spin 1/2), 3.59 eV for Se on Ta (2−, spin 1/2), 2.38 eV for Cu on Ta (−, spin 3/2), 3.19 eV for Cu on Se (−), 6.99 eV for Ta on Se (2−, spin 1/2), 3.76 eV for Se on Ta (−) and 7.03 eV for Ta on Se (−). Where a defect costs more at a greater charge, by these energies it never takes that charge with the Fermi level in the gap. For a lower form of Ta on Se (−) and Ta on Se (3−) there is only a rough estimate from PBEsol, by which each would pin the Fermi level later. Around the Cu vacancy (−), its 4 nearest Se (at first 2.44 Å away) move about 0.05 Å outwards, and its 2 nearest Ta (at first 2.87 Å away) move about 0.05 Å outwards.", "Se on Rb (3+), Se on Cu (3+), Se on Cu (2+), Se on Ta (3+), Se on Ta (2+), Cu on Se (3+), Cu on Se (2+), Ta on Se (7+), Ta on Cu (4+) and Ta on Cu (3+) are left out, since each doesn't hold that charge here, and takes electrons from the valence band or from distant atoms. The Se vacancy (2−), the Se vacancy (−), Se on Ta (5−), Se on Ta (4−), Rb on Se (−), Cu on Se (3−) and Cu on Se (2−) are left out, since each doesn't hold that charge here, and gives electrons to the conduction band or to distant atoms. Whether a defect holds a charge was tested only in PBEsol or r²SCAN, so a state that is left out might be held with the Fermi level between r²SCAN's band edge and HSE06's. The p-type limit lies beyond r²SCAN's own band edge, so such a state could pin the Fermi level sooner. Cu on Rb wasn't calculated, being neutral at the ions' usual charges. But such an added ion may take another charge, so a limit may be too hopeful. A hole or an electron in a wide orbital that is made of a band's own states is taken to move with that band's edge from r²SCAN to HSE06. The formation energies above include that change, which is 0.42 eV for Se on Rb (2+, spin 1/2), 0.84 eV for Rb on Se (3+) and 0.24 eV for Ta on Se (2−, spin 1/2)."]}, "run_times": {"this_property": ["Our DFT code, r²SCAN single point, 2 runs (16 atoms): 17 s (20 k-points) and 29 s (80 k-points) on 4 vCPUs (AMD EPYC).", "Our DFT code, r²SCAN single point with band energies, 2 runs (16 atoms, 20 k-points): 12 s (bands at 27 k-points) and 17 s (bands at 64 k-points) on 16 vCPUs (AMD EPYC).", "Our DFT code, HSE06 single point with band energies (16 atoms, 24 k-points, bands at 4 k-points): 3.4 min on 16 vCPUs (Intel Xeon).", "Our DFT code, r²SCAN single point with band energies (16 atoms, 75 k-points, bands at 4 k-points): 32 s on 4 vCPUs (Intel Xeon).", "Our DFT code, r²SCAN DFPT Γ-point phonons, permittivity and Born charges with their ground state (16 atoms, 40 k-points, further k-points of its own for the field's response): 76 s on 16 vCPUs (Intel Xeon).", "pydefect, finite-size charge corrections, 138 runs: 2 to 3 s each on 4 vCPUs, summing to 6.3 min.", "Its runs, timed or not, include those on the perfect crystal, and any on an element, but not those behind its hull of competing phases."]}}